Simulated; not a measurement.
{"formula": "SrNH", "space_group": "Pnma", "property": "point defect", "of": {"defect": "interstitial Sr"}, "method": {"name": "r²SCAN supercell at one k-point, searched from several starting structures in PBEsol, corrected for its size, and set against HSE06's band edges", "program": "VASP 6.6.1, with our DFT code for the band edges and the permittivity, and pydefect 0.10.1 for the correction"}, "notes": ["Charges from +2 to 0 were calculated, in a supercell of 72 atoms whose images lie 10.2 Å apart. There, at one mean-value k-point, away from Γ, VASP relaxed seven defect structures with PBEsol, and then, with r²SCAN, the best at each charge that the defect held. A relaxation stops, often at its first step in the second functional, once it is predicted to gain under 4 meV more in the first or 8 meV in the second, and that gain is counted. One that runs out of steps may have up to 50 meV left. The size correction (after Kumagai and Oba) uses a static permittivity of 18 to 45 by axis.", "Only its likeliest places were calculated, so a lower one may have been missed. Only the nearest neighbours are listed, so longer bonds may be left out.", "The remaining notes are on the crystal's structure and ground state.", "The gap in r²SCAN is typically 20 to 30% too narrow, by our tests."], "caution": "Some of these results are doubtful; see the notes after them.", "values": {"stable_charges": null, "transition_levels": null, "formation_energy_with_fermi_level_at_valence_band_top_eV": null, "formation_energy_with_fermi_level_in_mid_gap_eV": null}, "structure": {"cell": {"a": 7.535, "b": 3.945, "c": 5.6}, "sites": [["Sr", "4c", 0.1472, 0.25, 0.1918], ["N", "4c", 0.1156, 0.25, 0.7371], ["H", "4c", 0.018, 0.25, 0.6084]], "relaxed_in": "r²SCAN", "starting_structure": "a calculated one from the Materials Project"}, "ground_state": {"method": "r²SCAN", "program": "our DFT code", "energy_above_hull_meV_per_atom": 0, "magnetic_order": "none"}, "notes_on_the_results": {"notes": ["The band edges are HSE06's, by our DFT code, 3.2 eV apart. Aligned by the mean electrostatic potential, HSE06's valence-band top lies 0.55 eV below r²SCAN's, and its conduction-band bottom 0.23 eV above r²SCAN's, whose gap is 2.38 eV with the supercell's settings. Unless it is said below, a deep level stays put while those edges move, so its depth changes by that edge's shift.", "The defect's levels aren't settled, since at a charge of 0 a run didn't finish or didn't settle.", "The study goes on without counting those runs of the defect, so none of the numbers below is settled. As the Fermi level rises through the gap, the defect's charge goes from +2 to +1, then 0. (+2/+1) isn't settled: at a charge of +1, the search for a trapped electron found only one that has at most a quarter of its orbital on any one atom, and whose depth this method can't give. (+1/0) isn't settled: at a charge of +1, the search for a trapped electron found only one that has at most a quarter of its orbital on any one atom, and whose depth this method can't give. It isn't known whether the defect can turn negative.", "At a charge of +2, it has 4 N at 2.36 to 2.47 Å, 3 H at 2.47 Å and 1 Sr at 2.84 Å, and one H atom has moved 1.6 Å away from it.", "Formation energy, not settled: 2.86 eV with the Fermi level in mid-gap (−0.32 eV at the valence-band top and 5.98 eV or less at the conduction-band bottom), under the conditions of growth that favour the defect most, with a chemical potential, counted from the element at 0 K, of −0.60 eV for Sr, in equilibrium with solid Sr₂NH from the Materials Project. Under the conditions that favour it least, it costs 0.12 eV more. Where the energy is below zero, the defect would form until it had moved the Fermi level.", "At a charge of 0 at least one starting structure didn't settle, or rearranged the whole cell, and is left out.", "These further numbers aren't settled. At a charge of +1 the search for a trapped electron found one that is bound by 0.25 eV, but only 16% of it lies on its leading atom. The distortion that traps the electron costs 1.05 eV, so that its light would peak at 1.88 eV.", "The remaining notes are on the crystal's structure and ground state.", "Learned potentials relaxed some other structures of this formula and put them higher, and DFT didn't calculate them, so one may still be lower."], "on_the_method": {"known_error": "This sort of defect wasn't checked systematically, but donors' levels deeper than 0.1 eV were 0.4 eV from measured ones on average, and anion vacancies' 0.6 eV; formation energies were 0.5 eV off for Schottky and Frenkel pairs, nearly all in halides, and a like calculation of neutral oxygen vacancies was 0.8 eV off."}}, "run_times": {"this_property": ["Our DFT code, r²SCAN single point (12 atoms, 48 k-points): 6 s on 4 vCPUs (Intel Xeon).", "Our DFT code, HSE06 single point with band energies (12 atoms, 64 k-points, bands at 1 k-point): 32 s on 16 vCPUs (AMD EPYC).", "Our DFT code, r²SCAN single point with band energies (12 atoms, 108 k-points, bands at 4 k-points): 8 s on 4 vCPUs (Intel Xeon).", "Our DFT code, r²SCAN DFPT Γ-point phonons, permittivity and Born charges with their ground state (12 atoms, 96 k-points, further k-points of its own for the field's response): 24 s on 16 vCPUs (AMD EPYC).", "pydefect, finite-size charge corrections, 10 runs: 2 to 4 s each on 4 vCPUs (AMD EPYC), summing to 30 s.", "Its runs, timed or not, include those on the perfect crystal, and any on an element, but not those behind its hull of competing phases."]}}